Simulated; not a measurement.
{"formula": "AgBrF3", "space_group": "P1", "property": "effective masses", "method": {"name": "r²SCAN+rVV10 without spin–orbit coupling or phonons, as the bare bands' conductivity masses, averaged over each edge's carriers at 300 K", "program": "The DFT code and BoltzTraP2 26.3.1", "known_error": "We have no test on magnets, whose masses depend strongly on the functional."}, "notes": ["A carrier's mass is the harmonic mean over directions.", "The distance to the next band is the least at one k-point, among the states within 0.1 eV of the edge.", "A density-of-states mass is that of one band with both spins which would hold as many carriers.", "The moments are held in their order, which a real crystal may have lost at 300 K. Another order, even of nearly the same energy, can halve or double a heavy mass.", "Values are capped at 50 mₑ. A heavier mass is only rough, and the interpolation's noise can make it far too light.", "Coordinates of k are in the reciprocal axes of the conventional cell.", "The remaining notes are on the crystal's structure and ground state.", "Without a U, the gap in r²SCAN+rVV10 of a compound with moments on an open d shell can be several times too narrow.", "r²SCAN+rVV10 can choose the wrong magnetic order, or give one to a crystal that really has none."], "caution": "Some of these results are doubtful; see the notes after them.", "values": {"electron_mass_mₑ": 2.3, "electron_masses_by_direction_mₑ": {"at 3° from [1−10]": 0.81, "at 8° from c": 12, "at 29° from the normal to the bc plane": "over 50"}, "electron_mass_within_layers_mₑ": 1.6, "electron_density_of_states_mass_mₑ": 8.4, "effective_density_of_conduction_states_at_300_K_per_cm3": 6.1e+20, "conduction_bottom_at": "near k = (−0.24, 0.28, 0.1)", "distance_to_the_next_conduction_band_of_its_spin_eV": 2.59, "distance_to_the_conduction_bottom_of_the_other_spin_eV": 0.0, "hole_mass_mₑ": 2.0, "hole_masses_by_direction_mₑ": {"at 2° from [1−10]": 0.84, "at 16° from c": 3.5, "at 29° from [11−1]": 19}, "hole_mass_within_layers_mₑ": 1.5, "hole_density_of_states_mass_mₑ": 3.1, "effective_density_of_valence_states_at_300_K_per_cm3": 1.4e+20, "valence_top_at": "zone-boundary point k = (0.5, 0, 0)", "distance_to_the_next_valence_band_of_its_spin_eV": 0.23, "distance_to_the_valence_top_of_the_other_spin_eV": 0.01}, "structure": {"cell": {"a": 4.277, "b": 6.421, "c": 7.483, "alpha": 77.14, "beta": 61.69, "gamma": 87.63}, "sites": [["Ag", "1a", 0, 0, 0], ["Ag", "1a", 0.4425, 0.4747, 0.0411], ["Br", "1a", 0.3937, 0.669, 0.3224], ["Br", "1a", 0.9709, 0.1341, 0.6623], ["F", "1a", 0.1146, 0.9088, 0.2547], ["F", "1a", 0.1807, 0.7071, 0.9369], ["F", "1a", 0.3809, 0.0061, 0.5265], ["F", "1a", 0.5121, 0.2835, 0.8231], ["F", "1a", 0.6684, 0.4777, 0.397], ["F", "1a", 0.7876, 0.2733, 0.0996]], "relaxed_in": "r²SCAN+rVV10", "starting_structure": "a calculated one from the Alexandria database"}, "ground_state": {"method": "r²SCAN+rVV10", "program": "dft", "energy_above_hull_meV_per_atom": 87, "magnetic_order": "ferrimagnetic"}, "notes_on_the_results": {"notes": ["Electrons, whose edge lies at a point near k = (−0.24, 0.28, 0.1): 0.81 mₑ at 3° from [1−10], 11.5 at 8° from c and 77 at 29° from the normal to the bc plane, with a harmonic mean of 2.25. Within the layers the mass runs from 0.81 mₑ along [1−10] to 28.4 at 21° from [110], with a harmonic mean of 1.58. Their density-of-states mass, that of one band with both spins which would hold as many carriers as all their valleys do, is 8.42 mₑ. At the edge's own wavevector, the next band of its spin lies 2.65 eV higher. Among the states within 0.1 eV of the edge, that vertical distance falls to about 2.59 eV. The other spin's edge lies at about the same level.", "HSE06 puts the conduction bottom near k = (0.17, −0.35, 0.13), so the electrons' masses may differ from these.", "HSE06 puts the valence top at zone-boundary point k = (0.5, 0, 0.5), so the holes' masses may differ from these.", "The gap of these bands, 0.57 eV, is well under HSE06's, 1.80, so their edges may be other states than the real ones, or have other shapes.", "The remaining notes are on the crystal's structure and ground state.", "The crystal's relaxation moved far from the starting structure.", "Its opposed Ag moments are equal, as in an antiferromagnet, and it counts as ferrimagnetic only because no symmetry relates their sites."]}, "run_times": {"this_property": ["r²SCAN+rVV10 single point with band energies, 6 runs (10 atoms, 250 k-points, spin-polarised): from 29 s (bands at 320 k-points) to 75 s (bands at 305 k-points) on 16 vCPUs, summing to 4.6 min.", "BoltzTraP2, band interpolation and Boltzmann transport (10 atoms, 6 bands, 683 irreducible k-points): 14 s on 4 vCPUs (AMD EPYC).", "Together these used 75 vCPU-minutes."]}}